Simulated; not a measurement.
{"formula": "Tl2ThBr4Cl2", "space_group": "C2/m", "property": "spin–orbit splittings at the band edges", "method": {"name": "r²SCAN with spin–orbit coupling", "program": "dft", "known_error": "In our tests on 11 semiconductors with no atom heavier than tellurium, r²SCAN's split-off energies were typically 5% under the measured ones (in Carrier and Wei, arXiv:cond-mat/0403409), while its gaps are usually too narrow, and its spin splittings have had only one test against measurement (Sakano et al., arXiv:1205.3005)."}, "notes": ["The bands, and so the gap, were made self-consistent with spin–orbit coupling, with no atom moved.", "The crystal has an inversion, which with time reversal keeps every level twofold, so no band's spins are split.", "Coordinates of k are in the reciprocal axes of the conventional cell.", "The remaining notes are on the crystal's structure and ground state.", "Without spin–orbit coupling, the gap in r²SCAN+rVV10 of a halide of Tl or Pb is typically about 10% too narrow.", "With spin–orbit coupling a gap in r²SCAN+rVV10 is usually too narrow, so it needn't be nearer the real one than the gap without."], "caution": "The crystal's structure or ground state is in some doubt; see the notes after the results.", "structure": {"cell": {"a": 12.911, "b": 7.608, "c": 7.773, "beta": 127.88}, "sites": [["Tl", "4i", 0.2402, 0, 0.745], ["Th", "2a", 0, 0, 0], ["Br", "8j", 0.0487, 0.2584, 0.793], ["Cl", "4i", 0.2524, 0, 0.3416]], "relaxed_in": "r²SCAN+rVV10", "starting_structure": "a calculated one from the Alexandria database"}, "values": {"r²SCAN_gap_without_the_coupling_eV": 3.88, "r²SCAN_gap_with_the_coupling_eV": 3.56, "valence_top_at": "zone-boundary point k = (0.5, 0.5, −0.5)", "conduction_bottom_at": "zone-boundary point k = (1, 0, 0)", "valence_spin_splitting_meV": 0, "valence_spin_splitting_coefficient_α_eV_Å": 0, "conduction_spin_splitting_meV": 0, "conduction_spin_splitting_coefficient_α_eV_Å": 0}, "ground_state": {"method": "r²SCAN+rVV10", "program": "dft", "energy_above_hull_meV_per_atom": 43, "magnetic_order": "none"}, "notes_on_the_results": {"notes": ["Without the coupling, neither edge is a threefold level that lies clear of the other bands, so no split-off energy is given.", "The remaining notes are on the crystal's structure and ground state.", "The crystal's relaxation moved far from the starting structure."]}, "run_times": {"this_property": ["r²SCAN single point, 2 runs (9 atoms): 9 s (3×3×3 k-mesh) and 16 s (5×5×5 k-mesh) on 4 vCPUs (Intel Xeon).", "r²SCAN single point with band energies, 3 runs (9 atoms, 3×3×3 k-mesh): from 8 s (bands at 21 k-points) to 16 s (bands at 79 k-points) on 4 vCPUs (Intel Xeon), summing to 32 s.", "r²SCAN+SOC single point with band energies (9 atoms, 3×3×3 k-mesh, with a search for the band edges over many further k-points): 7 s on 16 vCPUs (AMD EPYC).", "Together these used 5.7 vCPU-minutes."]}}